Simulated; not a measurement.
{"formula": "Mg3Zn2", "space_group": "Immm", "property": "optical response and colour of a metal", "method": {"name": "r²SCAN", "program": "dft", "known_error": "In our tests on 21 metals, its reflectance near 633 nm missed the measured one by 4 percentage points in the median, but by 19 to 28 in copper, TiN and AuAl₂, and in an earlier test by 38 in VN."}, "notes": ["The spectrum is that of independent particles, without local fields or spin–orbit coupling. The free electrons' damping isn't calculated, but taken as 0.1 eV. The transitions between bands are smeared by 0.1 eV, and their lifetimes, which would smooth peaks and dips, are left out.", "A reflectance is a flat surface's at normal incidence, and the colour is that of its mirror reflection in daylight. They and ε are means over polarisations. The film is free-standing and has that mean ε, and the sunlight is AM1.5G. The sphere is far smaller than the wavelength, and a value for a range is a mean over photon energy.", "The lowest plasmon is taken as the first energy at which ε₁ rises through zero with an ε₂ under 2, or under 5 if that zero is sharp. The strongest peak of energy loss can lie far higher. Over 8 eV ε₁ often grazes zero, so the plasmon can be many eV wide, and another zero could have counted. Its energy hasn't been tested against measurement."], "caution": "The crystal's structure or ground state is in some doubt; see the notes after the results.", "structure": {"cell": {"a": 4.451, "b": 5.516, "c": 7.767}, "sites": [["Mg", "2a", 0, 0, 0], ["Mg", "4j", 0.5, 0, 0.3061], ["Zn", "4h", 0, 0.2236, 0.5]], "relaxed_in": "r²SCAN", "starting_structure": "a calculated one from the Alexandria database"}, "values": {"unscreened_plasma_energy_of_free_electrons_eV": 6.83, "least_unscreened_plasma_energy_over_polarisations_eV": 5.88, "polarisation_of_plasmon_and_onset": "along b", "lowest_plasmon_eV": 11.35, "interband_onset_eV": null, "reflectance_percent": {"450 nm": 84, "550 nm": 83, "633 nm": 81, "650 nm": 80}, "permittivity_at_633_nm": {"ε1": -30, "ε2": 30}, "interband_ε2": {"0.5 eV": 57, "0.75 eV": 57, "1 eV": 73, "1.25 eV": 49, "1.5 eV": 41, "2 eV": 27, "3 eV": 6.1, "5 eV": 1.3}, "plasmonic_quality_−ε1/ε2_at_633_nm": 1.0, "colour_CIELAB": {"L*": 93, "a*": -1, "b*": -1, "C*": 1}, "sunlight_absorbed_by_an_opaque_piece_percent": 19, "daylight_through_a_10_nm_film_percent": 14, "width_of_hyperbolic_range_eV": 0.0, "absorption_of_a_small_sphere_in_water_um2_per_um3": {"400 to 700 nm": 6.7, "700 to 1350 nm": 2.4}, "mean_interband_ε2_from_800_to_2500_nm": 57}, "ground_state": {"method": "r²SCAN", "program": "dft", "energy_above_hull_meV_per_atom": 39, "magnetic_order": "none"}, "notes_on_the_results": {"notes": ["The free electrons' plasma energy is 6.83 eV (7.1 along a, 7.4 along b and 5.9 along c). The plasmon is given for light polarised along b, where the crystal conducts best. With the transitions between bands, the lowest plasmon lies at 11.35 eV, where that polarisation's ε₁ rises through zero and ε₂, with the free electrons' part, is 0.27.", "Up to 8 eV, the mean ε₂ of the transitions between bands has a local peak of 77 at 1.0 eV. For light polarised along b, the ε₂ of the transitions between bands is already over 1 at 0.3 eV, the lowest energy that is looked at, so no onset is given. But it falls under 1 higher up. Counting only energies below 5 eV, it stays there longest from 4.76 eV, and that stretch lasts up to 20 eV, as far as is looked. A clear window, in which it stays under 1 just above the plasmon, is looked for only where the plasmon lies under 5 eV.", "At 633 nm, depending on the polarisation, it reflects 75% along a, 84% along b and 83% along c, a contrast of 9 points.", "The absorption of a small sphere of it in water has no strong, clear peak between 0.5 and 5 eV, but rises to 187 μm² per μm³ by 5 eV. The sphere's plasmon needs ε₁ near −3.5 and a small ε₂.", "From 1.27 eV to 1.33 eV, ε₁ is negative for one polarisation and positive for another. But to count as hyperbolic it has to be larger in size than ε₂ in both, and no such range is 0.05 eV wide. Within that stretch it comes nearest at 1.32 eV, where ε is −23 + 38i along a, −78 + 53i along b and 1.3 + 54i along c.", "The remaining notes are on the crystal's structure and ground state.", "Another structure of this formula, one built by analogy with a form of Ca₃Cd₂, in space group P4_2/mnm, lies 35 meV per atom below the crystal."]}, "run_times": {"this_property": ["r²SCAN single point with independent-particle optics (5 atoms, 600 k-points, 57 bands, k·p interpolation between the k-points): 64 s on 4 vCPUs (AMD EPYC)."]}}